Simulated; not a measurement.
{"formula": "KAuO2", "space_group": "Cmcm", "property": "band gap under pressure", "method": {"name": "r²SCAN, from cells of slightly less and more volume with the shape and atoms relaxed, at 0 K", "program": "dft", "known_error": "In our tests of r²SCAN on nine mostly stiff crystals without moments, the gap's dE/d ln V was on average 1.0 eV from the measured one and its dE/dP 7 meV per GPa, though a soft crystal's error per GPa can be many times that."}, "notes": ["The slopes leave out spin–orbit coupling, which can change them.", "The remaining notes are on the crystal's structure and ground state.", "In our tests on compounds of Rh, Ir, Pd, Pt or Au with oxygen or a halogen, the gap in r²SCAN was typically 30 to 50% narrower than HSE06's, which may itself be too wide."], "caution": "Some of these results are doubtful; see the notes after them.", "structure": {"cell": {"a": 4.232, "b": 11.992, "c": 6.01}, "sites": [["K", "4c", 0, 0.2067, 0.25], ["Au", "4c", 0, 0.4972, 0.25], ["O", "8f", 0, 0.389, 0.5055]], "relaxed_in": "r²SCAN", "starting_structure": "a calculated one from the Materials Cloud three-dimensional crystals database, as copied in the data set Massive Atomic Diversity"}, "values": {"gap_slope_with_pressure_meV_per_GPa": -7.9, "gap_slope_with_log_volume_eV": 0.16, "least_direct_gap_slope_with_log_volume_eV": 0.09, "hydrostatic_bulk_modulus_GPa": 19.7}, "ground_state": {"method": "r²SCAN", "program": "dft", "energy_above_hull_meV_per_atom": 12, "band_gap_eV": 1.89, "band_gap_with_spin_orbit_eV": 1.92, "magnetic_order": "none"}, "notes_on_the_results": {"notes": ["With 2% less and more volume (steps of 0.02 in ln V), and the shape and atoms relaxed, the pressure changes by +0.41 and −0.38 GPa, which is a bulk modulus of 19.7 GPa. Each 1% of volume changes a by 1.03%, b by −0.05% and c by 0.03%.", "The r²SCAN gap changes by −4 meV when squeezed and by +2 meV when stretched, so dE/d ln V is 0.16 eV and dE/dP is −7.9 meV per GPa.", "The least direct gap changes by −2 meV when squeezed and by +2 meV when stretched, so its dE/d ln V is 0.09 eV and its dE/dP is −4.5 meV per GPa.", "A slope of under 1 eV in the volume is within the method's error, so even its sign is unsure.", "The remaining notes are on the crystal's structure and ground state.", "The crystal lies 12 meV per atom above another structure of this formula, one from our own calculations in space group Cmce.", "Another structure of this formula, a measured one (COD 1510202) in space group Pmmm, lies 6 meV per atom below the crystal."]}, "run_times": {"this_property": ["r²SCAN relaxation in a fixed cell, 6 runs (8 atoms, 240 k-points): from 6 s (1 step) to 13 s (4 steps) on 16 vCPUs (AMD EPYC), summing to 53 s.", "r²SCAN single point with band energies, 3 runs (8 atoms, 72 k-points, bands at 52 k-points): 13 s each on 4 vCPUs (AMD EPYC), summing to 39 s.", "Together these used 17 vCPU-minutes."]}}